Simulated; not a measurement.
{"material": "amorphous Ge₂₆S₇₄", "family": "selector and phase-change alloys", "design": {"base": "S", "second": "Ge", "second_percent": 26, "third": null, "third_percent": 0, "fourth": null, "fourth_percent": 0}, "nominal_atomic_percent": {"Ge": 26.0, "S": 74.0}, "method": "A learned potential (a NEP) cooled 6 melts of about 100 atoms (starting temperature 1200 K) at 0.7 K/ps, under 0.3 GPa, and another, PET-MAD, annealed them. r²SCAN+rVV10 then relaxed each glass's atoms and volume at 0 K. The melts were cooled under a load, which was chosen to bring six trial glasses near their measured densities. So fast a quench leaves more disorder than a real glass has, and the composition may really crystallise or unmix. VASP then calculated the cells in r²SCAN+rVV10 at one k-point, without spin. A learned potential proposes how the ions follow a strain or a field, and directions in which it slides are pinned. That can leave one cell's modulus a fifth too high. The moduli are Voigt's averages, an upper bound. Neighbours are counted within 0.4 Å of the sum of their covalent radii but not across four-membered rings, and their means are over the atoms. The mean bond length averages each kind of bond's median. The formation energy is from the elements' crystals and molecules, with no correction. The electrons' responses are plain r²SCAN's. The spectrum is of independent electrons on a finer mesh, with the empty bands raised by HSE06's shift. Tauc's line is fitted where α is 100,000 to 400,000 per cm. The index is at 1550 nm, from that spectrum alone. The index leaves out the defects' absorption, below the Tauc gap or under 0.25 eV in r²SCAN. A nearly gapless cell's index can be a fifth from the others'.", "check_against_measurements": {"summary": "Against measurements on chalcogenide films and glasses, this method's mean error, and its root-mean-square error in a change, were: density 3% low and 4% (32 cases, and 1 with no value); Young's modulus 14% low and 20% (32 cases); index 7% high and 11% (18 cases); dielectric constant κ 4% high and 24% (8 cases, and 2 with no value); Tauc gap 22% low and 29% (27 cases). Over amorphous materials of all sorts, they were 1% high and 2% for 50 bond lengths, and 1% high and 13% for 53 coordination numbers. Between like materials the Tauc gap did no better than predicting no change. There were too few cases to judge dielectric constant κ. No formation energy or thermal conductivity was compared.", "properties": {"density": {"bar": "met", "least_change_taken_as_resolved": "10%"}, "Young's modulus": {"bar": "missed, with an error in a change of 20%, against a bar of 13% and 44% for predicting no change", "least_change_taken_as_resolved": "22%"}, "refractive index": {"bar": "missed, with an error in a change of 11%, against a bar of 3.5% and 22% for predicting no change", "least_change_taken_as_resolved": "13%"}, "mean bond length": {"bar": "missed, with an error in a change of 2.7% among films, against a bar of 2% and 22% for predicting no change", "least_change_taken_as_resolved": "4%"}, "mean coordination number": {"bar": "missed, with an error in a change of 13% (15% among films), against a bar of 10% and 69% for predicting no change", "least_change_taken_as_resolved": "17%"}}, "failed": {"Tauc gap, between like materials": "an error in a change of 29%, against a bar of 9% and 24% for predicting no change"}}, "remarks": ["Tauc's line is fitted to the cells' mean r²SCAN spectrum of independent electrons, raised by that much, where α is 100,000 to 400,000 cm⁻¹."], "density_g_per_cm3": {"mean": 2.495, "standard_error": 0.023, "cells": 6}, "youngs_modulus_gpa": {"mean": 11.149, "standard_error": 0.745, "cells": 5}, "refractive_index": {"mean": 2.034, "standard_error": 0.023, "cells": 4}, "static_dielectric_constant": {"mean": 5.62, "standard_error": 0.271, "cells": 4}, "tauc_gap_ev": {"mean": 2.281, "standard_error": 0.044, "cells": 4}, "mean_coordination": {"mean": 2.52, "standard_error": 0.0, "cells": 6}, "mean_bond_length_angstrom": {"mean": 2.205, "standard_error": 0.001, "cells": 6}, "formation_energy_ev_per_atom": {"mean": -0.212, "standard_error": 0.004, "cells": 6}, "neighbours": {"Ge": {"S": {"number": 3.994, "median_distance_angstrom": 2.238}}, "S": {"Ge": {"number": 1.403, "median_distance_angstrom": 2.238}, "S": {"number": 0.599, "median_distance_angstrom": 2.053}}}, "spectrum": {"note": "Near and below the gap it includes the defect states that so fast a quench leaves.", "photon_energy_ev": [1.3, 1.8, 2.3, 2.8, 3.3, 3.8, 4.3, 4.8, 5.3], "epsilon_2": [0.0, 0.024, 0.05, 0.148, 0.708, 1.95, 2.985, 3.442, 3.495]}, "notes_on_the_results": {"remarks": ["Cell 6 gave no elastic constants. They came out unstable, which this method's noise can cause.", "HSE06's highest filled and lowest empty levels at Γ, which may be a defect's, lie 2.93, 3.12, 1.62, 2.97 eV apart in the cells. It puts the six levels on each side of the gap 0.75 eV further apart, on average, than r²SCAN does.", "The cells' own indices are 2.009, 1.991, 2.094, 2.041, and those cells' mean density is 2.488 g/cm³."]}, "run_times": ["melt and quench on a learned NEP in LAMMPS, and an anneal on PET-MAD-S 1.6, 6 runs (100 atoms): 730 to 1,422 s each on 4 vCPUs (AMD EPYC, Intel Xeon).", "r²SCAN+rVV10 relaxation in VASP, 6 runs (100 atoms): 271 to 525 s each on 16 vCPUs (AMD EPYC, Intel Xeon).", "r²SCAN response to a field in VASP, 4 runs (100 atoms): 1,043 to 2,487 s each on 16 vCPUs (AMD EPYC, Intel Xeon).", "r²SCAN+rVV10 force constants in VASP, 4 runs (100 atoms): 510 to 823 s each on 16 vCPUs (Intel Xeon).", "r²SCAN+rVV10 elastic constants in VASP, 5 runs (100 atoms): 798 to 1,276 s each on 16 vCPUs (AMD EPYC, Intel Xeon).", "HSE06 levels in VASP, 4 runs (100 atoms): 153 to 191 s each on 16 vCPUs (AMD EPYC, Intel Xeon).", "r²SCAN optical spectrum in VASP, 4 runs (100 atoms): 481 to 1,083 s each on 16 vCPUs (AMD EPYC, Intel Xeon).", "r²SCAN+rVV10 elastic constants in VASP, with no result: 1,301 s on 16 vCPUs (AMD EPYC)."]}